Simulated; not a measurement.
{"formula": "PdSO4", "space_group": "Cc", "property": "band gap", "method": {"name": "HSE06, without phonons or spin–orbit coupling, but for the values that name the coupling", "program": "dft", "known_error": "We have no test on such crystals, and in our tests on nine compounds of Pd, Pt or Ir without moments, none an oxide, fluoride or chloride, HSE06 missed the measured gap by 0.3 eV on average, either way."}, "notes": ["If this gap lies between the filled and the empty d levels of Pd, excitations within that shell can absorb light far below it.", "Coordinates of k are in the reciprocal axes of the conventional cell."], "caution": "The crystal's structure or ground state is in some doubt; see the notes after the results.", "values": {"band_gap_eV": 3.04, "gap_type": "indirect", "valence_top_at": "zone-boundary point k = (0, 1, 0)", "conduction_bottom_at": "Γ", "least_direct_gap_eV": 3.09, "least_direct_gap_at": "Γ", "band_gap_with_spin_orbit_eV": 3.0}, "structure": {"cell": {"a": 8.608, "b": 8.609, "c": 9.159, "beta": 107.17}, "sites": [["Pd", "4a", 0, 0.0778, 0], ["Pd", "4a", 0.0538, 0.4217, 0.6745], ["S", "4a", 0.2762, 0.1713, 0.5873], ["S", "4a", 0.277, 0.3281, 0.0873], ["O", "4a", 0.1161, 0.2776, 0.9865], ["O", "4a", 0.1781, 0.2212, 0.6876], ["O", "4a", 0.1936, 0.0444, 0.483], ["O", "4a", 0.2581, 0.4569, 0.1886], ["O", "4a", 0.2967, 0.3004, 0.4874], ["O", "4a", 0.3596, 0.2003, 0.1893], ["O", "4a", 0.3721, 0.3789, 0.9847], ["O", "4a", 0.4352, 0.1195, 0.6912]], "relaxed_in": "r²SCAN+rVV10", "starting_structure": "a calculated one from the Open Quantum Materials Database"}, "ground_state": {"method": "r²SCAN+rVV10", "program": "dft", "energy_above_hull_meV_per_atom": 29, "band_gap_eV": 1.32, "magnetic_order": "none"}, "notes_on_the_results": {"notes": ["The gap with spin–orbit coupling is HSE06's, less the 0.04 eV that the coupling takes from the gap in r²SCAN on this structure.", "The remaining notes are on the crystal's structure and ground state.", "The crystal's relaxation moved far from the starting structure.", "The crystal lies 29 meV per atom above another structure of this formula, one from OQMD in space group P4_2/m.", "Another structure of this formula, one from the Materials Project in space group C2/c, lies 18 meV per atom below the crystal."]}, "run_times": {"this_property": ["HSE06 single point with band energies (24 atoms, 48 k-points, bands at 3 k-points): 50 s on 16 vCPUs (AMD EPYC).", "r²SCAN single point (24 atoms, 32 k-points): 23 s on 4 vCPUs (AMD EPYC).", "r²SCAN single point (24 atoms, 147 k-points): 18 s on 16 vCPUs (AMD EPYC).", "r²SCAN single point with band energies, 2 runs (24 atoms, 32 k-points): 8 s (bands at 27 k-points) and 18 s (bands at 89 k-points) on 16 vCPUs (AMD EPYC).", "r²SCAN+SOC single point with band energies (24 atoms, 32 k-points, with a search for the band edges over many further k-points): 77 s on 16 vCPUs (AMD EPYC).", "Together these used 47 vCPU-minutes.", "Of these, the runs added for a study of the band edges with spin–orbit coupling (methods run: r²SCAN, r²SCAN+SOC) used 34 vCPU-minutes.", "A calculation may also rest on runs that weren't added for it."]}}